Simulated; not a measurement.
{"formula": "Ca2Ni4InSb3", "space_group": "P-4m2", "property": "plasma frequency and Fermi velocity", "method": {"name": "r²SCAN", "program": "The DFT code and BoltzTraP2 26.3.1", "known_error": "In our tests on 28 metals, its plasma frequencies missed the measured ones by 13% in the median and were mostly too high, most of all in the magnets Fe and FeSn, at 1.7 and 2.6 times the measured."}, "notes": ["BoltzTraP2 interpolated the bands from 660 irreducible k-points. The sums over the Fermi surface are at 300 K, without spin–orbit coupling. The plasma frequency is Drude's, unscreened. All electrons are taken to have one mean free path λ, which isn't calculated. Correlations that make electrons heavier are left out."], "structure": {"cell": {"a": 4.342, "c": 10.32}, "sites": [["Ca", "2g", 0, 0.5, 0.2388], ["Ni", "1a", 0, 0, 0], ["Ni", "1b", 0.5, 0.5, 0], ["Ni", "2g", 0, 0.5, 0.6324], ["In", "1c", 0.5, 0.5, 0.5], ["Sb", "1d", 0, 0, 0.5], ["Sb", "2g", 0, 0.5, 0.8724]], "relaxed_in": "r²SCAN", "starting_structure": "a calculated one from the Alexandria database"}, "values": {"plasma_frequency_eV": 4.59, "rms_fermi_velocity_1e5_m_per_s": 5.42, "resistivity_times_mean_free_path_1e-16_ohm_m2": 13.1, "lowest_plasma_frequency_eV": 4.3, "highest_plasma_frequency_eV": 4.72, "resistivity_times_mean_free_path_along_best_axis_1e-16_ohm_m2": 11.9, "resistivity_times_mean_free_path_along_worst_axis_1e-16_ohm_m2": 16.3}, "ground_state": {"method": "r²SCAN", "program": "dft", "energy_above_hull_meV_per_atom": 31, "magnetic_order": "none"}, "notes_on_the_results": {"notes": ["The plasma frequency is 4.72 eV in the ab plane and 4.30 along c, with a root mean square of 4.59. On their own k-mesh, these sums have 0.53 states per eV and atom at the Fermi level.", "The resistivity times λ is 11.9 × 10⁻¹⁶ Ω m² in the ab plane and 16.3 along c, with a harmonic mean of 13.1."]}, "run_times": {"this_property": ["r²SCAN single point with band energies (10 atoms, 256 k-points, bands at 50 k-points): 29 s on 4 vCPUs (AMD EPYC).", "r²SCAN single point with band energies, 6 runs (10 atoms, 256 k-points): from 13 s (bands at 115 k-points) to 36 s (bands at 320 k-points) on 16 vCPUs (AMD EPYC), summing to 3.0 min.", "BoltzTraP2, band interpolation and Boltzmann transport, 4 runs (10 atoms, 7 bands): from 4 s (50 irreducible k-points) to 7 s (115 irreducible k-points) on 4 vCPUs, summing to 23 s.", "Together these used 51 vCPU-minutes."]}}